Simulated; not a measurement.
{"film": "amorphous In–Sn–Zn oxide (In:Sn:Zn = 3:1:2)", "defect": "an oxygen vacancy", "series": "Oxygen vacancies in amorphous In–Sn–Zn oxide (In:Sn:Zn = 3:1:2), from site to site", "method": "Plane-wave PAW DFT in our DFT code, at the one k-point (¼, ¼, ¼) and at the film's own fixed lattice. r²SCAN found the structures, with the middle of a smooth cutoff at 330 eV in the searches and then at 540 eV. HSE06, DD-PBE0 and HISS are single points at those structures, at 510 eV. DD-PBE0 has 1/ε∞ = 0.251 of exact exchange, by the film's calculated ε∞, and HISS is a double range-separated hybrid. An even number of electrons was relaxed without spin, and then tested for a lower magnetic state in r²SCAN, but in the hybrids only at saddles with a narrow gap. \"HSE06, relaxed\" is no single point, but has each structure converged again in HSE06. At each charge DFT relaxed starting structures about the site, and for a full shell that stayed there a learned potential proposed more. The lowest form at the site was taken, which needn't be the lowest in the cell. Where hops were searched, it then settled, step by step, into any lower minimum that it reaches with its electrons kept, either over less than 0.2 eV or, if that minimum is no hop away, by a way no higher than its lowest hop. Values are for the settled form unless they say otherwise. A vacancy lies at that O site of the perfect film which is left over when all O are matched to those by the least movement, so it can move while trapped electrons stay on some of the same metals. An ionised one often settles at another site, and its main level then includes that move. Annealing, which wasn't done, would let an ionised one find lower sites and the glass close up further about it, and so raise its levels. Where no other start held two electrons, some moved metals or an O by 1 to 3 Å to make room for them, and how fast such a form arises is unknown. A formation energy has the Fermi level at the conduction edge, counts O from ½O₂ and H from ½H₂ at rest, and has Kumagai and Oba's correction for a charge's images. A level (q/q′) is the Fermi level at which those charges tie. Levels are counted from the same method's conduction edge in the perfect cell, with its atoms at rest, so a negative one is in the gap and a positive one in the band. That edge is at Γ, from a 2×2×2 mesh. Electrons that spread over more than a quarter of the atoms are the band's, and give no value. Atoms' shares and charges, lengths and harmonic wavenumbers are r²SCAN's. A free energy adds the ideal gas and three modes for each atom that comes or goes, and no other change in the film's vibrations or edges. To see whether the glass itself had relaxed, each full shell's form was undone, with any missing O put back in the best of up to 25 holes. A form one hop away wasn't, and may include such a gain. It's the end of one of the lowest few hops, and others may end lower. A metal counts as bonded to O and to H within 2.65 and 2.45 Å for In, 2.6 and 2.35 Å for Sn and 2.5 and 2.25 Å for Zn. A bond to O is broken or made if it passes that by 0.15 Å on both sides. Coordinates are in Å from the O, the vacant site, the H or the middle of two H.", "film's_making": "The film is modelled by 6 cubic and periodic cells of 145 atoms, with no surface and no hydrogen of their own. They're fully oxidised (In at +3, Sn at +4, Zn at +2), so no cation dopes them, and they have no carriers. A learned potential cooled each from a melt, at 30 K/ps from 1,900 to 700 K, at no pressure. Its cations began mixed at random, and cells so small can't show whether they would separate. r²SCAN relaxed the cells to zero pressure, though a cube keeps a shear stress, mostly of 1 to 2 GPa, and aged them: it put a vacancy (neutral, and +2) or a proton at each O, or a hydride beside each metal atom, relaxed, undid that and relaxed again, and kept forms that were over 0.04 eV lower with no O–O or metal–metal bond. A wider search can still find lower ones. A sputtered or ALD film isn't made so, and its structure may differ.", "known_errors": "A random sample of defects was repeated, across some tens of amorphous oxides of In or Sn with various other cations. At the same structures, 34 r²SCAN levels differed in VASP by 0.03 eV, and 70 formation energies by 0.05 (root mean squares; 2 and 4% of the gap). From each method's conduction edge, 136 levels lay on average 0.53 eV higher in r²SCAN than in the RPA with G₀W₀'s edge, and 0.38 higher in HSE06 (20 and 14% of G₀W₀'s gap). DD-PBE0's and HISS's differed from the RPA's by 2 and 4% of it (root mean squares), though their gaps are 19 and 23% wider. None of those was a one-electron level, or that of a hydroxyl's own search. The following tests are of the same methods in amorphous In–Ga–Zn oxides, and not in this film. At 34 sites r²SCAN's search was repeated with twice the effort and another seed. Of their 60 forms, 49 kept their energy within 0.05 eV. Seven came out lower, by up to 0.4 eV (about 30% of r²SCAN's gap), and four higher, by up to 0.75. Forms in five compositions were relaxed again in cells eight times as large, in r²SCAN at the lower cutoff and with no new search. Some bare vacancies then gave their electrons to the band, and fell by 0.4 to 1.5 eV (30% of r²SCAN's gap or more), so the small cell can hold forms that a film wouldn't. They were all three neutral ones whose filled level lay within 0.3 eV of the conduction edge, three of 13 from there to 0.7, and seven of nine at +1 within 0.6, but none of 13 deeper forms. With electrons kept at the defect, 39 levels moved by 0.05 eV (root mean square; 4% of that gap), and 81 formation energies by 0.06, but 20 others, in which more than five atoms move over 0.5 Å, by 0.18 (15%). Where the ionised vacancy barely stays at its site, how far it settles depends on the search. ", "lab_check": "Nothing that this method gives for defects in this film has been checked against measurements. Against six measured amorphous oxides with Sn or Mg, HSE06's gaps were on average 31% too narrow, and HISS's and DD-PBE0's 12 and 15% off (root mean squares). What follows is of the same method in oxides of In, Ga and Zn alone. We found no measured thermodynamic level or formation energy of this defect in an amorphous film, so those and their trends with composition are unchecked. In crystalline ZnO, each method makes the vacancy deep, with no stable +1 charge, as is observed. Its filled level's depth there was 32% (1.0 eV) less than its absorption peak's energy in HSE06, which misses our bar of 0.8 eV, and 9 to 11% less in DD-PBE0 and HISS. With no bar set, 53 neutral vacancies' filled levels in amorphous InGaZnO₄ were compared with the mean optical depths of states in two sorts of transistor, which were put down to vacancies only by comparison with DFT. On average HSE06's were 17 and 31% too shallow, DD-PBE0's 36 and 13% too deep, and HISS's within 15%. HSE06's gap of amorphous InGaZnO₄ is 21% under measured ones, and DD-PBE0's and HISS's are 8 to 9% over.", "cell": {"atoms": "In30 Sn10 Zn20 O85", "side_Å": 12.28, "film's_density_g/cm³": 6.55}, "site": "cell 3, site 96 (In2Zn), an O that was chosen at random, apart from its cell's others", "that_O_in_the_perfect_film": {"its_metals_(and_how_many_O_each_has)": "Zn at 2.00 Å (4 O), In at 2.09 Å (6 O), In at 2.13 Å (6 O)", "Bader_charge_e": -1.29, "electron's_potential_energy_over_the_mean_at_O_eV": 0.3, "atoms_within_3.5_Å_xyz": "O 0.00 0.00 0.00; Zn 0.03 -0.17 1.99; In -1.21 -1.67 -0.32; In 1.34 0.45 -1.59; In -0.51 2.57 0.64; O 0.12 2.42 -1.34; O -1.25 -1.64 1.90; O -1.27 1.35 2.25; O -0.30 0.31 -2.90; O 2.64 -1.16 -0.63; O 0.32 -3.22 0.28; Sn -1.60 1.80 -2.26; O -2.49 2.17 -0.33; O -3.22 -1.04 0.10; O 1.27 0.62 3.18"}, "cell's_gap_eV": {"r²SCAN": 1.08, "HSE06": 2.13, "DD-PBE0": 2.83, "HISS": 3.05, "HSE06, relaxed": 2.18}, "calculated_static_permittivity_in_the_correction": 14.7, "charges": [{"charge": "+2", "starting_structures": "26, of which 8 went to another place or bonding", "has_settled_at_another_O_site": {"its_metals_(and_how_many_O_each_has)": "Sn at 2.05 Å (6 O), In at 2.08 Å (5 O), In at 2.33 Å (6 O)", "Bader_charge_e": -1.26, "electron's_potential_energy_over_the_mean_at_O_eV": 0.6}, "from_the_chosen_site_Å": 2.77, "film's_change": {"furthest_move": "O by 2.43 Å", "move_over_0.5_Å": "2 O and 1 Zn", "bonds_broken": "1 In–O and 1 Sn–O", "bonds_made": "1 In–O and 2 Zn–O"}, "atoms_within_3.5_Å_xyz": "O -0.25 -1.56 -1.47; Sn -1.94 -0.61 -0.98; In -0.54 -0.20 2.25; O 0.01 -2.09 1.24; O -2.31 -0.38 0.98; O -1.64 1.31 -1.45; In 1.43 -2.14 -0.35; O 1.25 0.94 2.24; O 2.73 -0.53 -0.19; Zn 0.01 2.41 -1.69; O 1.60 2.60 -0.67; Zn 2.94 0.06 1.66", "formation_energy_eV": {"r²SCAN": 1.35, "HSE06": 1.36, "DD-PBE0": 1.99, "HISS": 2.28, "HSE06, relaxed": 1.45}, "of_which_the_images'_correction_in_r²SCAN_eV": 0.37, "a_lower_form_one_hop_away": {"hop": "the vacancy moves", "barrier_in_r²SCAN_eV": 0.74, "formation_energy_eV": {"r²SCAN": 1.17, "HSE06": 1.18, "DD-PBE0": 1.81, "HISS": 2.04, "HSE06, relaxed": 1.25}}, "formation_energy_at_the_chosen_site,_before_it_settles_eV": {"r²SCAN": 1.66, "HSE06": 1.81, "DD-PBE0": 2.44, "HISS": 2.81, "HSE06, relaxed": 1.9}, "to_add_for_a_free_energy_eV": {"for its O, against 0.2 bar of O₂": {"100 °C": -0.38}}}, {"charge": "+1", "starting_structures": "1, of which 1 gave electrons to the conduction band", "no_form": "r²SCAN found none here, and the hybrids weren't tried."}, {"charge": "0", "starting_structures": "63, of which 59 gave electrons to the conduction band and 4 went to another place or bonding", "no_form": "r²SCAN found none here, and the hybrids weren't tried."}], "level_(+2/0)_from_the_conduction_edge_eV": "None was found: in r²SCAN no starting structure held further electrons at the defect while that stayed at its site, so there it's a shallow donor.", "notes": ["At charge +2, a plain relaxation, as the O left it, took the vacancy to another site, and lower than its form at the chosen site settled, so it settled from there instead."], "note_on_the_runs": "A run of rough relaxations has up to four, with the time of all and the steps of the longest.", "run_times": ["rough r²SCAN relaxations of a search, in our DFT code, 41 runs (144 to 145 atoms): 52 to 2,750 s each on 4 vCPUs (AMD EPYC, Intel Xeon).", "relaxations with a learned potential, and not DFT (144 atoms): 6 s on one shared H100.", "r²SCAN relaxation and single point, in our DFT code, 3 runs (144 to 145 atoms): 121 to 502 s each on 8 vCPUs (AMD EPYC, Intel Xeon).", "single points in HSE06, DD-PBE0, HISS, with the search for lower states, in our DFT code, 3 runs (144 to 145 atoms): 39 to 72 s each on one H100.", "HSE06 relaxation and single point, in our DFT code, 3 runs (144 to 145 atoms): 21 to 23 s each on one H100.", "the molecule O₂ in each method, in our DFT code (2 atoms): 559 s on 8 vCPUs (Intel Xeon).", "r²SCAN force constants by finite differences, in our DFT code (145 atoms): 507 s on 8 vCPUs (Intel Xeon).", "single points in r²SCAN, HSE06, DD-PBE0, HISS, with the search for lower states, in our DFT code (145 atoms): 116 s on one H100.", "single points in HSE06, with the search for lower states, in our DFT code (145 atoms): 33 s on one H100."]}